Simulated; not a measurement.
{"material": "amorphous Ge₃₄Sb₁₅Te₅₁", "nominal_atomic_percent": {"Ge": 34.0, "Sb": 15.0, "Te": 51.0}, "how_its_cells_were_made": "A learned potential (a NEP) cooled 6 melts of about 100 atoms (starting temperature 1200 K) at 0.7 to 2.1 K/ps, under 0.3 GPa, and another, PET-MAD, annealed them. VASP, in r²SCAN+rVV10 without spin, then relaxed each glass's atoms and volume at 0 K. The melts were cooled under a load, which was chosen to bring six trial glasses near their measured densities. So fast a quench leaves more disorder than a real glass has, and the composition may really crystallise or unmix.", "cell": "Number 3 of 6. One cell's values scatter about the glass's.", "atoms_in_the_cell": {"Ge": 33, "Sb": 14, "Te": 49}, "structure": {"method": "A learned potential's quench, last relaxed in r²SCAN+rVV10 by our DFT code.", "cubic_cell_side_angstrom": 14.459, "positions_angstrom": {"Ge": [[6.57, 12.06, 12.83], [7.17, 12.49, 4.04], [13.32, 8.27, 13.6], [9.73, 8.59, 9.12], [10.52, 10.69, 12.7], [0.52, 8.47, 5.01], [4.41, 11.42, 2.15], [1.19, 2.91, 14.13], [12.29, 1.46, 10.08], [8.68, 2.9, 10.67], [11.22, 5.59, 11.87], [8.74, 1.5, 1.93], [9.18, 9.86, 1.86], [6.21, 1.65, 13.42], [5.34, 13.17, 5.79], [9.64, 8.72, 14.05], [5.57, 9.45, 9.3], [13.49, 1.87, 2.84], [6.15, 6.99, 5.68], [7.49, 8.26, 12.87], [9.23, 6.87, 3.98], [7.15, 10.01, 3.37], [7.41, 13.78, 1.93], [11.86, 0.52, 6.12], [13.38, 5.92, 10.53], [0.66, 11.85, 2.11], [13.89, 7.57, 8.69], [1.3, 9.53, 2.95], [5.05, 11.92, 8.95], [1.33, 4.95, 2.97], [0.83, 9.8, 8.53], [4.54, 3.06, 6.72], [11.24, 9.71, 5.94]], "Sb": [[8.89, 2.01, 4.6], [5.75, 4.26, 2.99], [3.18, 6.13, 10.0], [12.6, 11.74, 9.34], [1.71, 13.91, 9.81], [11.57, 3.04, 4.94], [2.01, 8.61, 13.52], [10.75, 4.1, 7.57], [5.09, 1.37, 9.83], [11.43, 13.06, 2.41], [4.38, 7.3, 0.29], [2.92, 1.07, 2.81], [1.31, 5.88, 7.66], [13.37, 13.75, 12.95]], "Te": [[3.67, 4.22, 1.0], [10.89, 3.02, 12.28], [2.68, 2.34, 8.4], [5.28, 1.26, 4.9], [8.12, 5.06, 5.68], [10.23, 11.46, 7.7], [4.29, 12.51, 11.38], [6.96, 6.79, 2.4], [7.64, 10.14, 10.89], [11.57, 7.33, 7.33], [8.33, 9.03, 5.58], [1.2, 2.6, 4.54], [9.06, 12.25, 0.53], [2.56, 12.84, 3.85], [0.14, 1.62, 11.81], [2.52, 8.37, 6.82], [9.81, 1.56, 8.52], [9.62, 13.59, 4.68], [11.13, 13.41, 11.11], [0.48, 7.62, 1.3], [2.85, 12.33, 7.6], [7.72, 0.49, 11.64], [13.79, 4.2, 1.18], [0.72, 0.53, 0.98], [7.62, 3.34, 0.41], [13.42, 3.82, 8.86], [3.85, 9.06, 3.3], [5.93, 6.21, 12.56], [13.8, 6.2, 4.73], [4.24, 2.79, 12.17], [2.53, 11.36, 0.13], [13.83, 14.29, 8.1], [11.78, 9.17, 10.86], [6.94, 13.42, 7.94], [11.11, 6.54, 14.4], [12.65, 10.74, 14.43], [5.95, 9.82, 14.44], [0.5, 11.9, 11.54], [5.27, 14.11, 0.43], [13.46, 13.83, 4.34], [1.11, 5.63, 12.02], [6.43, 3.51, 8.46], [9.11, 6.25, 10.54], [11.14, 1.08, 0.96], [3.96, 5.16, 5.22], [11.54, 9.83, 3.2], [13.89, 10.53, 6.2], [3.29, 8.97, 10.58], [6.06, 7.0, 8.46]]}}, "density": {"method": "The volume that VASP's r²SCAN+rVV10 gave after the learned potential's quench.", "known_error": "It was about 4% under the measured density in 32 chalcogenide glasses and films.", "g_per_cm3": 5.69}, "thermal_conductivity": {"method": "Calculated by the harmonic theory of Allen and Feldman, in r²SCAN+rVV10 without spin, by our plane-wave PAW DFT code. That relaxed the cell's atoms again at its volume, to 0.003 eV/Å, and found its force constants by perturbation theory, at 300 eV and Γ. They were interpolated to 4×4×4 wavevectors. The long-ranged forces of the Born charges are left out in this cell, where the filled and empty levels at that k-point, which may be a defect's, lie within 0.5 eV, and the levels there are smeared by 0.05 eV. A mode's diffusivity sums its couplings to the others by the heat flux, and we gave that sum's delta function a Gaussian's standard deviation of 0.32 meV, which is four spacings of the lower half of the modes. The modes have Bose–Einstein statistics, and the structure is frozen at every temperature. Anharmonicity, the long free paths of sound waves, any electrons' heat and a film's interfaces are left out.", "known_error": "It usually reads low, and it failed its check on changes. For about 35 chalcogenide glasses and films at room temperature, it gave a median of about 0.75 of the measured value, and 0.6 to 1.15 for eight in ten. Most bulk selenides read about 0.7, as did Ge₂Sb₂Te₅, the best-measured film, while one laboratory's films and two Te-rich glasses mostly read high. It followed the changes among bulk Ge–Ga–Se glasses, but among like tellurides it did worse than assuming none. Other temperatures are unchecked, and many such glasses soften or crystallise below 600 K.", "at_300_k_w_per_m_k": 0.17, "along_x_y_and_z_at_300_k_w_per_m_k": [0.161, 0.169, 0.18], "by_temperature_w_per_m_k": {"100 K": 0.158, "150 K": 0.165, "200 K": 0.168, "250 K": 0.169, "300 K": 0.17, "400 K": 0.171, "500 K": 0.171, "600 K": 0.171}}, "notes_on_the_results": {"remarks": ["2 of the 6 melts showed Bragg peaks at first, and ended amorphous only when cooled again, faster."]}, "run_times": ["r²SCAN+rVV10 relaxation, perturbation theory and Allen–Feldman sums in our DFT code (96 atoms): 979 s on 16 vCPUs (AMD EPYC)."]}